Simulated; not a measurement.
{"material": "CaHf₀.₂₅Ti₀.₇₅O₃/SrTiO₃ on CaHf₀.₂₅Ti₀.₇₅O₃(001)", "family": "junctions of perovskite oxides", "design": {"substrate": "CaHf0.25Ti0.75O3", "face": "001", "first": "CaHf0.25Ti0.75O3", "second": "SrTiO3"}, "junction": "CaHf₀.₂₅Ti₀.₇₅O₃/SrTiO₃ on CaHf₀.₂₅Ti₀.₇₅O₃(001)", "structure": "perovskite", "substrate": "CaHf₀.₂₅Ti₀.₇₅O₃", "face": "(001)", "method": {"program": "dft", "version": "0.2.0 for most permittivities and relaxations of superlattices", "settings": "PAW at 520 eV. Each layer is relaxed in r²SCAN as a strained bulk crystal. Its band edges are those of a dielectric-dependent hybrid, which is PBE0 with its share of exact exchange set once to the inverse of the layer's electronic permittivity in r²SCAN. r²SCAN adds the shifts from a finer k-mesh and from spin–orbit coupling. The potentials at the atoms of an r²SCAN superlattice line up the two layers, whose middles are held while the interfaces relax, and the barriers are the mean of its two interfaces'."}, "check_against_measurements": {"summary": "The barrier for holes was compared with five measured junctions (Schafranek et al., 2011; Treske et al., 2015; Baniecki et al., 2017; Kim et al., 2019; Hoffmann et al., 2026), which are too few for a verdict. Two of the five are photoemission values that their authors think 0.3 and 0.4 eV too small, and two more junctions were left out since laboratories disagree. Its mean error was 0.58 eV in a value, more than the measured values' mean size of 0.34 eV, and 0.43 eV in a change between two junctions, which beats predicting no change (0.73 eV) only through one of the five. Two barriers calculated as 1.1 eV were measured as 0.16 and 0.30 eV, and one calculated as −0.54 eV as 0.15 eV. HSE06, which hadn't been chosen beforehand, did better on the same five, with 0.37 eV in a value and 0.16 eV in a change. The barrier for electrons did worse than predicting no change, with a mean error of 1.2 eV on six junctions, whose values were derived from valence offsets and gaps, or from tunnelling fits that their authors call underestimates (Kim et al., 2017 and 2019; Cho et al., 2021). Alloys and the gaps are unchecked.", "properties": {"barrier for holes": {"bar": "missed, with too few cases, an error in a change of 0.43 eV, against a bar of 0.35 and 0.73 for predicting no change, and an error in a value of 0.58 eV, against a bar of 0.17", "least_change_taken_as_resolved": "0.75 eV"}}, "failed": {"barrier for electrons": "an error in a change of 0.83 eV, against a bar of 0.13 and 0.27 for predicting no change"}}, "warnings": "An alloy is one small ordered cell, the interfaces are undoped, and the atoms don't vibrate. Whether a layer could be grown, or would relax its strain, separate or take another structure, is untested. Each bulk layer keeps a centre of inversion, so a ferroelectric is calculated unpolarised. The superlattice's free planes can polarise. In five junctions with a titanate, barring their moves in the plane changed the r²SCAN line-up by up to 0.05 eV. Relaxed in the DFT code's r²SCAN, eleven alloys' lattice constants lay from 0.1% below to 0.8% above the interpolated ones, so an alloy's strains can be out by that much. Two B cations in equal amounts are in rock-salt order, whose gap may be far from a random alloy's. The layers share an AO plane at one interface and a BO₂ plane at the other, and the barriers are the mean of the two. Those planes leave no charge even where the cations' valences differ, so any electron gas is left out.", "definitions": "The barrier for electrons is the second layer's conduction edge less the first's, and that for holes is the first's valence edge less the second's. Of the four methods, the last is the result, and the only one that the check against measurements speaks of. The substrate only sets the lattice in the plane. Strain is positive under tension, against a lattice that in an alloy is interpolated linearly between calculated ones.", "barriers_from_the_first_layer_into_the_second_eV": {"r²SCAN": {"electrons": -0.162, "holes": -0.2}, "HSE06": {"electrons": -0.219, "holes": -0.197}, "dielectric-dependent hybrid": {"electrons": -0.268, "holes": -0.273}, "that hybrid with spin–orbit coupling": {"electrons": -0.276, "holes": -0.27}}, "calculated_alignment": "straddling (type I)", "layers": [{"material": "CaHf₀.₂₅Ti₀.₇₅O₃", "is_an_ordered_model_of_an_alloy": true, "strains_along_the_cell_vectors_in_the_plane_percent": [0.0, 0.0], "principal_strains_in_the_plane_percent": [0.0, 0.0], "strain_along_the_growth_percent": 0.07, "mean_bonds_A": {"Hf–O": 2.056, "Ti–O": 1.967}, "mean_B_O_B_angles_degrees": {"in the plane": 152.3, "across the plane": 152.6}, "electronic_permittivity_r2scan": 5.18, "share_of_exact_exchange": 0.193, "orbitals_of_the_edges_r2scan": {"valence": {"O 2p": 0.989}, "conduction": {"O 2p": 0.016, "Hf 5d": 0.008, "Ti 3d": 0.976}}, "gap_eV": {"r²SCAN": 2.759, "HSE06": 3.895, "dielectric-dependent hybrid": 4.093, "that hybrid with spin–orbit coupling": 4.083}, "structure_before_relaxing_A": {"symbols": ["O", "O", "O", "O", "O", "O", "O", "O", "O", "O", "O", "O", "Hf", "Ti", "Ti", "Ti", "Ca", "Ca", "Ca", "Ca"], "cell": [[5.461, 0.0, 0.0], [0.0, 5.461, 0.0], [0.0, 0.0, 7.723]], "positions": [[1.228725, 1.501775, -0.193076], [3.959225, 1.228725, 0.193076], [1.501775, 4.232275, -0.193076], [4.232275, 3.959225, 0.193076], [0.273049, 0.0, 1.93075], [2.457451, 2.7305, 1.93075], [1.228725, 1.501775, 4.054576], [3.959225, 1.228725, 3.668424], [1.501775, 4.232275, 4.054576], [4.232275, 3.959225, 3.668424], [-0.273049, 0.0, 5.79225], [3.003549, 2.7305, 5.79225], [0.0, 0.0, 0.0], [2.7305, 2.7305, 0.0], [0.0, 0.0, 3.8615], [2.7305, 2.7305, 3.8615], [2.7305, 0.0, 1.93075], [0.0, 2.7305, 1.93075], [2.7305, 0.0, 5.79225], [0.0, 2.7305, 5.79225]]}, "structure_after_relaxing_A": {"symbols": ["O", "O", "O", "O", "O", "O", "O", "O", "O", "O", "O", "O", "Hf", "Ti", "Ti", "Ti", "Ca", "Ca", "Ca", "Ca"], "cell": [[5.461, 0.0, 0.0], [0.0, 5.461, 0.0], [-0.017328, 0.030876, 7.728229]], "positions": [[1.117389, 1.707178, 7.371143], [3.772067, 1.125927, 0.341903], [1.671605, 4.365949, 7.386326], [4.326283, 3.784698, 0.357086], [0.459903, 0.138852, 1.99721], [2.280959, 2.853948, 1.948768], [1.161276, 1.579094, 4.193244], [3.892927, 1.186287, 3.543768], [1.550744, 4.305589, 4.184461], [4.282395, 3.912782, 3.534985], [4.983769, -0.107976, 5.731019], [3.162713, 2.637927, 5.779461], [0.0, -0.0, -0.0], [2.7305, 2.7305, -0.0], [-0.008664, 0.015438, 3.864114], [2.721836, 2.745938, 3.864114], [2.767636, -0.228802, 1.984414], [-0.045297, 2.531055, 1.999658], [2.676036, 0.259678, 5.743815], [0.027969, 2.960821, 5.728571]]}}, {"material": "SrTiO₃", "is_an_ordered_model_of_an_alloy": false, "strains_along_the_cell_vectors_in_the_plane_percent": [-1.14, -1.14], "principal_strains_in_the_plane_percent": [-1.14, -1.14], "strain_along_the_growth_percent": 0.96, "mean_bonds_A": {"Ti–O": 1.951}, "mean_B_O_B_angles_degrees": {"in the plane": 168.8, "across the plane": 180.0}, "electronic_permittivity_r2scan": 5.64, "share_of_exact_exchange": 0.177, "orbitals_of_the_edges_r2scan": {"valence": {"O 2p": 0.998}, "conduction": {"O 2p": 0.013, "Ti 3d": 0.987}}, "gap_eV": {"r²SCAN": 2.397, "HSE06": 3.479, "dielectric-dependent hybrid": 3.552, "that hybrid with spin–orbit coupling": 3.536}, "structure_before_relaxing_A": {"symbols": ["O", "O", "O", "O", "O", "O", "O", "O", "O", "O", "O", "O", "Ti", "Ti", "Ti", "Ti", "Sr", "Sr", "Sr", "Sr"], "cell": [[5.461, 0.0, 0.0], [0.0, 5.461, 0.0], [0.0, 0.0, 7.865949]], "positions": [[1.228725, 1.501775, -0.196652], [3.959225, 1.228725, 0.196652], [1.501775, 4.232275, -0.196652], [4.232275, 3.959225, 0.196652], [0.273046, 0.0, 1.966487], [2.457454, 2.7305, 1.966487], [1.501775, 1.228725, 4.129626], [4.232275, 1.501775, 3.736323], [1.228725, 3.959225, 4.129626], [3.959225, 4.232275, 3.736323], [-0.273046, 0.0, 5.899462], [3.003546, 2.7305, 5.899462], [0.0, 0.0, 0.0], [2.7305, 2.7305, 0.0], [0.0, 0.0, 3.932975], [2.7305, 2.7305, 3.932975], [2.7305, 0.0, 1.966487], [0.0, 2.7305, 1.966487], [2.7305, 0.0, 5.899462], [0.0, 2.7305, 5.899462]]}, "structure_after_relaxing_A": {"symbols": ["O", "O", "O", "O", "O", "O", "O", "O", "O", "O", "O", "O", "Ti", "Ti", "Ti", "Ti", "Sr", "Sr", "Sr", "Sr"], "cell": [[5.461, 0.0, 0.0], [0.0, 5.461, 0.0], [0.0, 1.8e-05, 7.887119]], "positions": [[1.23087, 1.499649, 7.887242], [3.96137, 1.230869, -0.000122], [1.49963, 4.230149, 7.887242], [4.23013, 3.961369, -0.000122], [-0.000485, 5e-06, 1.97178], [2.730985, 2.730505, 1.97178], [1.49963, 1.230878, 3.943437], [4.23013, 1.49964, 3.943682], [1.23087, 3.961378, 3.943437], [3.96137, 4.23014, 3.943682], [5.461485, 1.4e-05, 5.915339], [2.730015, 2.730514, 5.915339], [0.0, -0.0, -0.0], [2.7305, 2.7305, -0.0], [0.0, 9e-06, 3.94356], [2.7305, 2.730509, 3.94356], [2.730115, 5e-06, 1.97178], [0.000385, 2.730505, 1.97178], [2.730885, 1.4e-05, 5.915339], [-0.000385, 2.730514, 5.915339]]}}], "superlattice": {"thicknesses_A": {"CaHf₀.₂₅Ti₀.₇₅O₃": 21.3, "SrTiO₃": 25.6}, "atoms_held": [1, 3, 6, 8, 11, 14, 17, 20, 23, 26, 29, 31, 34, 36, 39, 42, 45, 48, 51, 53, 56, 59, 63, 66, 70, 73, 76, 79, 82, 85, 89, 92, 95, 98, 102, 105, 108, 111, 115, 118], "structure_before_relaxing_A": {"symbols": ["O", "O", "O", "O", "O", "O", "O", "O", "O", "O", "O", "O", "O", "O", "O", "O", "O", "O", "O", "O", "O", "O", "O", "O", "O", "O", "O", "O", "O", "O", "O", "O", "O", "Hf", "Hf", "Hf", "Ti", "Ti", "Ti", "Ti", "Ti", "Ti", "Ti", "Ti", "Ca", "Ca", "Ca", "Ca", "Ca", "Ca", "Ca", "Ca", "Ca", "Ca", "Ca", "O", "O", "O", "O", "O", "O", "O", "O", "O", "O", "O", "O", "O", "O", "O", "O", "O", "O", "O", "O", "O", "O", "O", "O", "O", "O", "O", "O", "O", "O", "O", "O", "O", "O", "O", "O", "O", "O", "O", "Ti", "Ti", "Ti", "Ti", "Ti", "Ti", "Ti", "Ti", "Ti", "Ti", "Ti", "Ti", "Ti", "Sr", "Sr", "Sr", "Sr", "Sr", "Sr", "Sr", "Sr", "Sr", "Sr", "Sr", "Sr", "Sr"], "cell": [[5.461, 0.0, 0.0], [0.0, 5.461, 0.0], [-0.047652, 0.084968, 46.885766]], "positions": [[1.087065, 1.76127, 46.528681], [1.117389, 1.707178, 7.371143], [1.100061, 1.738054, 15.099372], [3.754739, 1.156803, 8.070132], [3.737411, 1.187679, 15.798361], [1.641281, 4.420041, 46.543864], [1.671605, 4.365949, 7.386326], [1.654277, 4.396825, 15.114555], [4.308955, 3.815574, 8.085315], [4.291627, 3.84645, 15.813544], [0.459903, 0.138852, 1.99721], [0.442575, 0.169728, 9.725439], [0.425247, 0.200604, 17.453668], [2.280959, 2.853948, 1.948768], [2.263631, 2.884824, 9.676997], [2.246303, 2.9157, 17.405226], [1.161276, 1.579094, 4.193244], [1.143948, 1.60997, 11.921473], [1.12662, 1.640846, 19.649702], [3.892927, 1.186287, 3.543768], [3.875599, 1.217163, 11.271997], [3.858271, 1.248039, 19.000226], [1.550744, 4.305589, 4.184461], [1.533416, 4.336465, 11.91269], [1.516088, 4.367341, 19.640919], [4.282395, 3.912782, 3.534985], [4.265067, 3.943658, 11.263214], [4.247739, 3.974534, 18.991443], [4.983769, 5.353024, 5.731019], [4.966441, 5.3839, 13.459248], [3.162713, 2.637927, 5.779461], [3.145385, 2.668803, 13.50769], [3.128057, 2.699679, 21.235919], [0.0, 0.0, 0.0], [5.443672, 0.030876, 7.728229], [5.426344, 0.061752, 15.456458], [2.713172, 2.761376, 7.728229], [2.695844, 2.792252, 15.456458], [5.452336, 0.015438, 3.864114], [5.435008, 0.046314, 11.592343], [5.41768, 0.07719, 19.320572], [2.721836, 2.745938, 3.864114], [2.704508, 2.776814, 11.592343], [2.68718, 2.80769, 19.320572], [2.767636, 5.232198, 1.984414], [2.750308, 5.263074, 9.712643], [2.73298, 5.29395, 17.440872], [5.415703, 2.531055, 1.999658], [5.398375, 2.561931, 9.727887], [5.381047, 2.592807, 17.456116], [2.676036, 0.259678, 5.743815], [2.658708, 0.290554, 13.472044], [0.027969, 2.960821, 5.728571], [0.010641, 2.991697, 13.4568], [-0.006687, 3.022573, 21.185029], [1.183218, 1.584544, 23.224532], [1.183218, 1.584562, 31.111651], [1.183218, 1.58458, 38.99877], [3.913718, 1.315782, 23.224287], [3.913718, 1.3158, 31.111406], [3.913718, 1.315818, 38.998525], [3.913718, 1.315836, 46.885644], [1.451978, 4.315044, 23.224532], [1.451978, 4.315062, 31.111651], [1.451978, 4.31508, 38.99877], [4.182478, 4.046282, 23.224287], [4.182478, 4.0463, 31.111406], [4.182478, 4.046318, 38.998525], [4.182478, 4.046336, 46.885644], [5.412863, 0.084918, 25.196189], [5.412863, 0.084936, 33.083308], [5.412863, 0.084954, 40.970427], [2.683333, 2.815418, 25.196189], [2.683333, 2.815436, 33.083308], [2.683333, 2.815454, 40.970427], [1.451978, 1.315791, 27.167846], [1.451978, 1.315809, 35.054965], [1.451978, 1.315827, 42.942084], [4.182478, 1.584553, 27.168091], [4.182478, 1.584571, 35.05521], [4.182478, 1.584589, 42.942329], [1.183218, 4.046291, 27.167846], [1.183218, 4.046309, 35.054965], [1.183218, 4.046327, 42.942084], [3.913718, 4.315053, 27.168091], [3.913718, 4.315071, 35.05521], [3.913718, 4.315089, 42.942329], [5.413833, 0.084909, 21.252629], [5.413833, 0.084927, 29.139748], [5.413833, 0.084945, 37.026867], [5.413833, 0.084963, 44.913986], [2.682363, 2.815427, 29.139748], [2.682363, 2.815445, 37.026867], [2.682363, 2.815463, 44.913986], [5.413348, 0.084913, 23.224409], [5.413348, 0.084931, 31.111528], [5.413348, 0.084949, 38.998647], [2.682848, 2.815413, 23.224409], [2.682848, 2.815431, 31.111528], [2.682848, 2.815449, 38.998647], [2.7305, 2.7305, -0.0], [5.413348, 0.084922, 27.167969], [5.413348, 0.08494, 35.055088], [5.413348, 0.084958, 42.942207], [2.682848, 2.815422, 27.167969], [2.682848, 2.81544, 35.055088], [2.682848, 2.815458, 42.942207], [2.682463, 0.084918, 25.196189], [2.682463, 0.084936, 33.083308], [2.682463, 0.084954, 40.970427], [5.413733, 2.815418, 25.196189], [5.413733, 2.815436, 33.083308], [5.413733, 2.815454, 40.970427], [2.683233, 0.084909, 21.252629], [2.683233, 0.084927, 29.139748], [2.683233, 0.084945, 37.026867], [2.683233, 0.084963, 44.913986], [5.412963, 2.815427, 29.139748], [5.412963, 2.815445, 37.026867], [5.412963, 2.815463, 44.913986]]}, "structure_after_relaxing_A": {"symbols": ["O", "O", "O", "O", "O", "O", "O", "O", "O", "O", "O", "O", "O", "O", "O", "O", "O", "O", "O", "O", "O", "O", "O", "O", "O", "O", "O", "O", "O", "O", "O", "O", "O", "Hf", "Hf", "Hf", "Ti", "Ti", "Ti", "Ti", "Ti", "Ti", "Ti", "Ti", "Ca", "Ca", "Ca", "Ca", "Ca", "Ca", "Ca", "Ca", "Ca", "Ca", "Ca", "O", "O", "O", "O", "O", "O", "O", "O", "O", "O", "O", "O", "O", "O", "O", "O", "O", "O", "O", "O", "O", "O", "O", "O", "O", "O", "O", "O", "O", "O", "O", "O", "O", "O", "O", "O", "O", "O", "O", "Ti", "Ti", "Ti", "Ti", "Ti", "Ti", "Ti", "Ti", "Ti", "Ti", "Ti", "Ti", "Ti", "Sr", "Sr", "Sr", "Sr", "Sr", "Sr", "Sr", "Sr", "Sr", "Sr", "Sr", "Sr", "Sr"], "cell": [[5.461, 0.0, 0.0], [0.0, 5.461, 0.0], [-0.047652, 0.084968, 46.885766]], "positions": [[1.04692, 1.783957, 46.73016], [1.117389, 1.707178, 7.371143], [1.10021, 1.735946, 15.085709], [3.754739, 1.156803, 8.070132], [3.7205, 1.180442, 15.790379], [1.669893, 4.437104, 46.736222], [1.671605, 4.365949, 7.386326], [1.651052, 4.398778, 15.129426], [4.308955, 3.815574, 8.085315], [4.291229, 3.844056, 15.829504], [0.415498, 0.100171, 2.028185], [0.442575, 0.169728, 9.725439], [0.392231, 0.248024, 17.46284], [2.329205, 2.817716, 1.985266], [2.263631, 2.884824, 9.676997], [2.250005, 2.895335, 17.402377], [1.146437, 1.555831, 4.210708], [1.143948, 1.60997, 11.921473], [1.06942, 1.709079, 19.645549], [3.885692, 1.142759, 3.571717], [3.875599, 1.217163, 11.271997], [3.813434, 1.273523, 19.063351], [1.577762, 4.282411, 4.201423], [1.533416, 4.336465, 11.91269], [1.479342, 4.380392, 19.519979], [4.294844, 3.866025, 3.561608], [4.265067, 3.943658, 11.263214], [4.216095, 4.027765, 19.052697], [4.97481, 5.327985, 5.743827], [4.966441, 5.3839, 13.459248], [3.174109, 2.623701, 5.794862], [3.145385, 2.668803, 13.50769], [2.994205, 2.830957, 21.263654], [0.003467, -0.039779, 0.024559], [5.443672, 0.030876, 7.728229], [5.419517, 0.066858, 15.465108], [2.713172, 2.761376, 7.728229], [2.694384, 2.787059, 15.443336], [5.425168, 0.079489, 3.88734], [5.435008, 0.046314, 11.592343], [5.425559, 0.009799, 19.337967], [2.745892, 2.809382, 3.907314], [2.704508, 2.776814, 11.592343], [2.616421, 2.734243, 19.293851], [2.735736, 5.251535, 1.980571], [2.750308, 5.263074, 9.712643], [2.716651, 5.28273, 17.44916], [5.436714, 2.541209, 1.982936], [5.398375, 2.561931, 9.727887], [5.355777, 2.600495, 17.513641], [2.671573, 0.271882, 5.749932], [2.658708, 0.290554, 13.472044], [0.037626, 2.977058, 5.731047], [0.010641, 2.991697, 13.4568], [-0.06076, 2.963965, 21.337078], [1.154195, 1.601433, 23.02028], [1.183218, 1.584562, 31.111651], [1.187957, 1.579341, 38.966425], [3.897427, 1.299572, 23.337601], [3.913718, 1.3158, 31.111406], [3.927748, 1.331829, 39.012026], [3.721454, 1.198363, 47.15929], [1.435097, 4.293622, 23.111382], [1.451978, 4.315062, 31.111651], [1.442428, 4.312827, 38.964401], [4.184305, 4.037283, 23.358919], [4.182478, 4.0463, 31.111406], [4.169444, 4.065102, 39.009821], [4.281982, 3.844451, 47.165828], [5.539142, 0.115559, 25.184608], [5.412863, 0.084936, 33.083308], [5.479675, 0.080354, 40.9474], [2.569244, 2.792995, 25.190657], [2.683333, 2.815436, 33.083308], [2.613855, 2.816323, 40.947238], [1.449103, 1.320838, 27.225833], [1.451978, 1.315809, 35.054965], [1.38595, 1.381233, 42.979596], [4.172678, 1.563345, 27.123551], [4.182478, 1.584571, 35.05521], [4.130037, 1.53774, 42.824829], [1.200332, 4.056229, 27.203375], [1.183218, 4.046309, 35.054965], [1.24227, 4.11188, 42.98506], [3.941119, 4.292754, 27.102957], [3.913718, 4.315071, 35.05521], [3.960547, 4.267374, 42.829651], [5.178597, -0.019079, 21.273148], [5.384842, 0.081179, 29.136594], [5.413833, 0.084945, 37.026867], [5.246359, 0.066329, 44.855126], [2.715381, 2.824164, 29.137895], [2.682363, 2.815445, 37.026867], [2.842346, 2.786656, 44.892016], [5.393301, 0.149033, 23.219429], [5.413348, 0.084931, 31.111528], [5.418983, 0.087551, 38.973701], [2.708468, 2.872766, 23.190556], [2.682848, 2.815431, 31.111528], [2.674869, 2.818717, 39.002872], [2.676007, 2.697943, 0.07358], [5.425655, 0.088512, 27.166669], [5.413348, 0.08494, 35.055088], [5.400408, 0.101267, 42.88123], [2.67496, 2.811849, 27.152201], [2.682848, 2.81544, 35.055088], [2.689827, 2.832953, 42.95027], [2.687267, 0.082337, 25.212527], [2.682463, 0.084936, 33.083308], [2.679354, 0.095548, 40.942679], [5.42119, 2.824924, 25.199799], [5.413733, 2.815436, 33.083308], [5.412808, 2.825603, 40.942058], [2.660446, 0.173793, 21.294855], [2.690583, 0.075083, 29.138702], [2.683233, 0.084945, 37.026867], [2.675972, 0.119624, 44.814313], [5.411238, 2.809728, 29.135938], [5.412963, 2.815445, 37.026867], [5.402511, 2.837852, 44.809781]]}}, "run_times": ["r²SCAN relaxation of a strained layer in the DFT code, 4 runs (20 atoms): 21 to 45 s each on 16 vCPUs (AMD EPYC).", "r²SCAN bands and permittivity of a strained layer in the DFT code, 2 runs (20 atoms): 53 to 115 s each on 16 vCPUs (AMD EPYC, Intel Xeon).", "r²SCAN, HSE06, dielectric-dependent hybrid and spin–orbit levels of a strained layer in the DFT code, 2 runs (20 atoms): 85 to 150 s each on 16 vCPUs (AMD EPYC).", "r²SCAN relaxation of the superlattice (120 atoms): 235 s on 16 vCPUs (AMD EPYC)."]}